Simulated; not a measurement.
{"formula": "AgCoF4", "space_group": "P-1", "property": "orbital make-up of the electronic states", "method": {"name": "r²SCAN+U (U = 2.3 eV on Co), with Löwdin's projections of the states", "program": "our DFT code", "known_error": "In our tests on eleven compounds of Cr to Ni, VASP's U, which acts on other orbitals than our DFT code's, gave the d states 1 to 9 points more of the valence edge, in one made the lowest empty state another band's, and moved the d states' centre up by up to 0.4 eV and the anion's p down by up to 0.6 in the five where those were compared, while another choice of orbitals often changes a share by 10 to 60% of itself."}, "notes": ["Our DFT code projects the states on free atoms' orbitals, made orthogonal by Löwdin's method, and our own script averages over energy, so counts and shares are approximate.", "A shell's centre is the mean energy of the middle 80% of its filled states, over all its element's atoms, and its marks are the means around their 10% and 90% points. Its count includes its share of the bonds, so a formally empty shell has one too.", "What a shell has below the lowest energy that is counted, as in the 2s bands of N, O and F, is left out, so its count can be short.", "Energies are from the valence-band top, and states are counted down to −12 eV. A shell may have gaps between its marks, so its centre is a mean and needn't be a level. Weight in a distant band can pull a mark far out, and the centre too.", "The U lowers the filled states of the shell that it acts on and raises the empty ones, so these figures depend on its size.", "The shares of the highest filled and the lowest empty state are means over any states that are degenerate with them. Those within 0.3 eV can differ, since a flatter band nearby can outweigh that state.", "The rest of the states lies in shells that aren't named, such as most elements' outer s, or in no orbital, as between the atoms. Most metals' empty p shells aren't projected on, so their neighbours' counts and shares take in part of that weight.", "The remaining notes are on the crystal's structure and ground state.", "In our tests on five chlorides and bromides, the gap in r²SCAN with a U was up to 1.5 eV too narrow. We have tested no fluoride, whose gap may be several eV too narrow.", "r²SCAN+U can choose the wrong magnetic order, or give one to a crystal that really has none.", "With a U, an order of the d orbitals can distort a crystal far more than it really does."], "caution": "The crystal's structure or ground state is in some doubt; see the notes after the results.", "values": {"filled_shells": {"Ag 4d": {"electrons_per_atom": 9.9, "centre_eV": -0.8, "lower_mark_eV": -2.3, "upper_mark_eV": -0.3}, "Co 3d": {"electrons_per_atom": 6.7, "centre_eV": -5.82, "lower_mark_eV": -8.0, "upper_mark_eV": -2.3}, "F 2p": {"electrons_per_atom": 5.7, "centre_eV": -4.19, "lower_mark_eV": -6.5, "upper_mark_eV": -2.5}}, "shares_within_0.3_eV_of_the_valence_band_top_percent": {"Ag 4d": 76, "F 2p": 17, "Co 3d": 5, "the rest": 2}, "shares_within_0.3_eV_of_the_conduction_band_bottom_percent": {"Co 3d": 82, "F 2p": 14, "Ag 4d": 3, "the rest": 1}, "shares_of_the_highest_filled_state_percent": {"Ag 4d": 71, "F 2p": 23, "Co 3d": 4, "the rest": 2}, "shares_of_the_lowest_empty_state_percent": {"Co 3d": 84, "F 2p": 12, "Ag 4d": 2, "the rest": 1}}, "structure": {"cell": {"a": 3.973, "b": 5.96, "c": 7.038, "alpha": 79.27, "beta": 89.73, "gamma": 89.85}, "sites": [["Ag", "2i", 0.2479, 0.4103, 0.272], ["Co", "2i", 0.2498, 0.1112, 0.8303], ["F", "2i", 0.249, 0.3305, 0.5998], ["F", "2i", 0.2496, 0.9141, 0.1223], ["F", "2i", 0.2505, 0.3537, 0.9558], ["F", "2i", 0.2536, 0.8522, 0.7341]], "relaxed_in": "r²SCAN+U (U = 2.3 eV on Co)", "starting_structure": "a calculated one from the Alexandria database"}, "ground_state": {"method": "r²SCAN+U", "program": "our DFT code", "energy_above_hull_meV_per_atom": 62, "magnetic_order": "antiferromagnetic"}, "notes_on_the_results": {"notes": ["The remaining notes are on the crystal's structure and ground state.", "The crystal's structure is within 0.1 Å of space group P2_1/m.", "The crystal's relaxation began in space group C2/m with 12 atoms in the primitive cell, and didn't keep that symmetry.", "The crystal lies 62 meV per atom above another structure of this formula, one built by analogy with a form of AgPdF₄, in space group P2_1/c.", "The electrons with a U may settle in several states, and this is the lowest that a search found in this cell."]}, "run_times": {"this_property": ["Our DFT code, r²SCAN+U single point with density of states (24 atoms, 100 k-points, 560-point k-mesh for the density of states, spin-polarised): 7.0 min on 16 vCPUs (AMD EPYC)."]}}